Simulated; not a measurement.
{"formula": "NaTmMo2O8", "space_group": "I-4", "property": "relaxed structure and formation energy", "method": {"name": "r²SCAN", "program": "our DFT code", "known_error": "On compounds of trivalent lanthanides with 4f in the core in our tests, it missed measured volumes by 1.5% and five formation enthalpies by 0.1 eV per atom on average. Its competing phases and elements may have used any of our builds. Put on one zero, their energies agreed within 0.13 meV per atom in nine of ten, but about one magnetic run in fifty ended in another state."}, "notes": ["A learned potential took the relaxation's first steps, and DFT finished it. No distortion of lower symmetry was looked for, except any that an order of spins or orbitals brings, so the crystal may be unstable against one.", "The hull is built from a list of measured and predicted phases of these elements, in the same method. Most of those were relaxed by a learned potential and then loosely by DFT, which in a few left the potential's cell as it was.", "A label such as Mo1 counts that element's sites, in the structure's order.", "The formation energy is relative to bcc Na, hcp Tm (taken without spin, though weak 5d moments would lower that metal by about 25 meV per atom in r²SCAN with 4f frozen), bcc Mo and O₂ molecules.", "Our list of phases has no other structure of this formula, so none was compared.", "Tm is calculated as trivalent, with its 4f electrons held in the core, so their moment and levels are left out. Its PAW file is pslibrary's, regenerated with an added f projector that was set by agreement with VASP.", "Holding 4f in the core leaves false steps in formation energy from one lanthanide to the next. In our tests against measurement, and relative to La₂O₃, the sesquioxides in plain r²SCAN are bound too weakly by 0.4 eV for each Pr, 0.25 for Nd and 0.1 for Sm, and too strongly by up to 0.1 for Tb to Er and 0.2 for Tm. Gd's and Lu's, with 4f in the valence, are 0.15 and 0.2 too weak on that scale. The steps are smaller in alloys. The energy above the hull mostly cancels these steps. A frozen 4f shell overstates the lanthanides' contraction. In our r²SCAN tests against measured cells, insulators' volumes were typically 2% too large with Pr or Nd and 1 to 2% too small with Dy to Tm, against 0.5% too large with Y, La or Lu. Tm's empty 4f level may really lie below the conduction band, and narrow the gap.", "The gap in r²SCAN is usually too narrow, unless a real 4f level lies inside it."], "structure": {"cell": {"a": 5.135, "c": 11.146}, "sites": [["Na", "2a", 0, 0, 0], ["Tm", "2c", 0, 0.5, 0.25], ["Mo", "2b", 0, 0, 0.5], ["Mo", "2d", 0, 0.5, 0.75], ["O", "8g", 0.1475, 0.2452, 0.41], ["O", "8g", 0.166, 0.7468, 0.8315]], "relaxed_in": "r²SCAN", "before_relaxation": {"source": "a calculated one from the Open Quantum Materials Database", "space_group": "I-4", "cell": {"a": 5.131, "c": 11.155}, "sites": [["Na", "2a", 0, 0, 0], ["Tm", "2c", 0, 0.5, 0.25], ["Mo", "2b", 0, 0, 0.5], ["Mo", "2d", 0, 0.5, 0.75], ["O", "8g", 0.1487, 0.2485, 0.4093], ["O", "8g", 0.1666, 0.7505, 0.8325]]}}, "values": {"formation_energy_eV_per_atom": -2.636, "energy_above_hull_meV_per_atom": 0, "band_gap_eV": 3.49, "gap_is_direct": true, "least_direct_gap_eV": 3.49, "density_g_per_cm3": 5.78, "volume_Å3_per_atom": 12.25, "magnetic_order_without_4f_moments": "none", "dimensions_of_bonding": 3, "is_polar": false, "nearest_neighbours_Å": {"Mo–O": 1.78, "Tm–O": 2.34, "Na–O": 2.44}, "neighbours": {"Na": "8 O (4 at 2.44 and 4 at 2.45 Å) [NaO₈ triangular dodecahedron]", "Tm": "8 O at 2.34 Å [TmO₈ triangular dodecahedron]", "Mo1": "4 O at 1.78 Å [MoO₄ tetrahedron]", "Mo2": "4 O at 1.78 Å [MoO₄ tetrahedron, angles 105 to 119°]", "O1": "1 Mo at 1.78 Å, 1 Tm at 2.34 Å and 1 Na at 2.45 Å", "O2": "1 Mo at 1.78 Å, 1 Tm at 2.34 Å and 1 Na at 2.44 Å"}, "shortest_distances_of_other_pairs_Å": {"Na–Mo": 3.63, "Tm–Mo": 3.63, "Na–Tm": 3.79, "Mo–Mo": 3.79}, "lowest_mixture_of_other_formulas": [{"formula": "Tm2Mo3O12", "space_group": "C2/c", "share_of_atoms": 0.708, "formation_energy_eV_per_atom": -2.752, "structure_is_by_analogy": true}, {"formula": "Na2MoO4", "space_group": "Fd-3m", "share_of_atoms": 0.292, "formation_energy_eV_per_atom": -2.239, "structure_is_from": "the Materials Project"}], "energy_above_that_mixture_meV_per_atom": -34}, "notes_on_the_results": {"notes": ["Through its 8 O, Na shares edges with 4 Tm, and corners with 8 Mo. Through its 8 O, Tm shares edges with 4 Na, and corners with 8 Mo. Through its 4 O, each Mo shares corners with 4 Na and 4 Tm.", "The relaxed crystal is itself among the listed phases, one built by analogy with a form of NaErMo₂O₈.", "No moments survive from a start with parallel spins.", "The band gap is direct, at Γ. The conduction bands are as low at a point near k = (0, 0, 0.33), to within 0.01 eV. Here k is in the reciprocal axes of the conventional cell."]}, "run_times": {"relaxation_and_ground_state": ["The learned potential PET-OMat, first guess at the structure, which DFT may not use (12 atoms): 14 s on 4 vCPUs (Intel Xeon).", "Our DFT code, r²SCAN single point, 2 runs (12 atoms): 13 s (75 k-points, spin-polarised) and 23 s (256 k-points) on 4 vCPUs (Intel Xeon).", "Our DFT code, r²SCAN relaxation (12 atoms, 75 k-points, 5 steps): 17 s on 4 vCPUs (Intel Xeon).", "Our DFT code, r²SCAN single point with band energies, 2 runs (12 atoms, 75 k-points): 17 s (bands at 9 k-points) and 29 s (bands at 81 k-points) on 4 vCPUs (Intel Xeon).", "Together these used 7.5 vCPU-minutes."]}}